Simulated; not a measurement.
{"formula": "Th2Co7", "space_group": "P6_3/mmc", "property": "electric field gradients and quadrupole couplings", "method": {"name": "r²SCAN", "program": "dft", "known_error": "In our tests on 74 crystals, none a known magnet or with a U, 83 quadrupole couplings lay typically 10% from the measured ones, but small ones can be far off, and in four salts with nearly degenerate d orbitals Fe's Mössbauer splittings were mostly 1.6 to 3 times too large."}, "notes": ["The gradients are for atoms at rest. Vzz is the tensor's principal value of largest size. A coupling is the size of eQVzz/h, for the isotope's tabulated quadrupole moment Q (Stone, IAEA, INDC(NDS)-0833, 2021). A site's number counts its element's sites in the structure's order.", "Spin–orbit coupling is left out, which can move the gradients at and beside Th. In our tests it moved some heavy elements' by next to nothing, and Bi's in Bi₂Se₃ by over half.", "We haven't compared a gradient at Th1 and Th2 with measurement, so the known error doesn't cover it.", "The gradients are those of the magnetic state, whose order, uneven filling of the orbitals or slight distortion can give a site a gradient or an asymmetry that the structure's symmetry forbids. Where it makes a site's atoms differ, the largest is given. An NQR line leaves out the hyperfine field of that order, which would split it.", "The remaining notes are on the crystal's structure and ground state.", "r²SCAN puts the magnetic metals Cr, Fe and Co too low in energy beside many of their compounds, so one that has been made can seem unstable, most of all where that element is among its competing phases.", "r²SCAN can give a metal moments that are too large, or that the real one lacks, and can choose the wrong order."], "caution": "Some of these results are doubtful; see the notes after them.", "structure": {"cell": {"a": 4.915, "c": 25.343}, "sites": [["Th", "4f", "1/3", "2/3", 0.0311], ["Th", "4f", "1/3", "2/3", 0.1756], ["Co", "2a", 0, 0, 0], ["Co", "4e", 0, 0, 0.1681], ["Co", "4f", "1/3", "2/3", 0.6672], ["Co", "6h", 0.8334, 0.6668, 0.25], ["Co", "12k", 0.1658, 0.3316, 0.5891]], "relaxed_in": "r²SCAN", "starting_structure": "a calculated one from the Materials Project"}, "values": {"sites": {"Th1": {"Vzz_1e21_V_per_m2": -14.7, "asymmetry": 0.0, "isotope": "229Th", "quadrupole_coupling_size_MHz": 1106, "highest_NQR_line_MHz": 332}, "Th2": {"Vzz_1e21_V_per_m2": -3.28, "asymmetry": 0.0, "isotope": "229Th", "quadrupole_coupling_size_MHz": 246, "highest_NQR_line_MHz": 73.9}, "Co1": {"Vzz_1e21_V_per_m2": -2.63, "asymmetry": 0.0, "Vzz_axis": "along c", "isotope": "59Co", "quadrupole_coupling_size_MHz": 26.7, "highest_NQR_line_MHz": 5.72}, "Co2": {"Vzz_1e21_V_per_m2": -5.48, "asymmetry": 0.0, "Vzz_axis": "along c", "isotope": "59Co", "quadrupole_coupling_size_MHz": 55.7, "highest_NQR_line_MHz": 11.9}, "Co3": {"Vzz_1e21_V_per_m2": -4.72, "asymmetry": 0.0, "Vzz_axis": "along c", "isotope": "59Co", "quadrupole_coupling_size_MHz": 47.9, "highest_NQR_line_MHz": 10.3}, "Co4": {"Vzz_1e21_V_per_m2": -1.85, "asymmetry": 0.15, "Vzz_axis": "along c", "isotope": "59Co", "quadrupole_coupling_size_MHz": 18.8, "highest_NQR_line_MHz": 4.02}, "Co5": {"Vzz_1e21_V_per_m2": 2.08, "asymmetry": 0.65, "Vzz_axis": "at right angles to c", "isotope": "59Co", "quadrupole_coupling_size_MHz": 21.2, "highest_NQR_line_MHz": 4.33}}}, "ground_state": {"method": "r²SCAN", "program": "dft", "energy_above_hull_meV_per_atom": 53, "magnetic_order": "ferromagnetic", "kind_of_order_is_decided_in_this_method": false}, "notes_on_the_results": {"notes": ["By Löwdin's projections, Co1's d orbitals hold 7.83 electrons, and dxy + dx²−y² − (dxz + dyz)/2 − dz² is +0.15, with z along the axis of Vzz; Co2's d orbitals hold 7.82 electrons, and dxy + dx²−y² − (dxz + dyz)/2 − dz² is +0.07, with z along the axis of Vzz; Co3's d orbitals hold 7.82 electrons, and dxy + dx²−y² − (dxz + dyz)/2 − dz² is +0.09, with z along the axis of Vzz. These counts move charge from anions to cations, so they compare only between sites with like neighbours, and to about 0.03 electron. A positive imbalance makes Vzz more positive, but uneven p orbitals, which aren't counted, often outweigh it.", "At Th1 and Th2, a coarser mesh of k-points may change the gradient by up to a quarter, or by 0.04 × 10²¹ V/m² where it is small.", "The remaining notes are on the crystal's structure and ground state.", "The magnetic order is undecided, since the lowest states are too close to rank with confidence."]}, "run_times": {"this_property": ["r²SCAN single point with electric field gradients, 2 runs (36 atoms, spin-polarised): 2.8 min (162 k-points) and 6.9 min (242 k-points) on 16 vCPUs (Intel Xeon).", "r²SCAN single point (36 atoms, 200 k-points, spin-polarised): 3.3 min on 16 vCPUs (Intel Xeon).", "Together these used 3.5 vCPU-hours."]}}